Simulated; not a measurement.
{"formula": "LaCuGa11", "space_group": "C2/m", "property": "electric field gradients and quadrupole couplings", "method": {"name": "r²SCAN", "program": "dft", "known_error": "In our tests on 74 crystals, 83 quadrupole couplings of various elements lay typically 10% from the measured ones, and within 25% four times in five, though small ones can be far off."}, "notes": ["The gradients are for atoms at rest. Vzz is the tensor's principal value of largest size. A coupling is the size of eQVzz/h, for the isotope's tabulated quadrupole moment Q (Stone, IAEA, INDC(NDS)-0833, 2021). A site's number counts its element's sites in the structure's order."], "caution": "Some of these results are doubtful; see the notes after them.", "structure": {"cell": {"a": 5.235, "b": 12.2, "c": 7.726, "beta": 105.99}, "sites": [["La", "2a", 0, 0, 0], ["Cu", "2d", 0, 0.5, 0.5], ["Ga", "2c", 0, 0, 0.5], ["Ga", "4e", 0.25, 0.25, 0], ["Ga", "8j", 0.1207, 0.3902, 0.2368], ["Ga", "8j", 0.2085, 0.1742, 0.3671]], "relaxed_in": "r²SCAN", "starting_structure": "a calculated one from the Alexandria database"}, "values": {"sites": {"La": {"Vzz_1e21_V_per_m2": 8.6, "asymmetry": 0.57, "isotope": "139La", "quadrupole_coupling_size_MHz": 42.8, "highest_NQR_line_MHz": 8.87}, "Cu": {"Vzz_1e21_V_per_m2": 0.67, "asymmetry": 0.06, "Vzz_axis": "at 37° to its shortest bond (to Ga)", "isotope": "63Cu", "quadrupole_coupling_size_MHz": 3.55, "highest_NQR_line_MHz": 1.78}, "Ga1": {"Vzz_1e21_V_per_m2": 3.17, "asymmetry": 0.37, "isotope": "69Ga", "quadrupole_coupling_size_MHz": 13.1, "highest_NQR_line_MHz": 6.7}, "Ga2": {"Vzz_1e21_V_per_m2": 6.24, "asymmetry": 0.73, "isotope": "69Ga", "quadrupole_coupling_size_MHz": 25.8, "highest_NQR_line_MHz": 14.0}, "Ga3": {"Vzz_1e21_V_per_m2": 3.62, "asymmetry": 0.71, "isotope": "69Ga", "quadrupole_coupling_size_MHz": 15.0, "highest_NQR_line_MHz": 8.08}, "Ga4": {"Vzz_1e21_V_per_m2": -4.89, "asymmetry": 0.43, "isotope": "69Ga", "quadrupole_coupling_size_MHz": 20.2, "highest_NQR_line_MHz": 10.4}}}, "ground_state": {"method": "r²SCAN", "program": "dft", "energy_above_hull_meV_per_atom": 148, "magnetic_order": "none"}, "notes_on_the_results": {"notes": ["At Cu, a coarser mesh of k-points changes the gradient by 12%.", "By Löwdin's projections, Cu's d orbitals hold 9.69 electrons, and dxy + dx²−y² − (dxz + dyz)/2 − dz² is −0.02, with z along the axis of Vzz. These counts move charge from anions to cations, so they compare only between sites with like neighbours, and to about 0.03 electron. A positive imbalance makes Vzz more positive, but uneven p orbitals, which aren't counted, often outweigh it.", "At La, Ga1, Ga2, Ga3 and Ga4, a coarser mesh of k-points may change the gradient by up to a quarter, or by 0.04 × 10²¹ V/m² where it is small."]}, "run_times": {"this_property": ["r²SCAN single point with electric field gradients, 2 runs (13 atoms): 34 s (375 k-points) and 76 s (882 k-points) on 16 vCPUs (Intel Xeon).", "r²SCAN single point (13 atoms, 375 k-points): 58 s on 16 vCPUs (Intel Xeon).", "Together these used 45 vCPU-minutes."]}}